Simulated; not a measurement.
{"formula": "MgIrGa4", "space_group": "Pmma", "property": "optical response and colour of a metal", "method": {"name": "r²SCAN", "program": "dft", "known_error": "In our tests on 21 metals, its reflectance near 633 nm missed the measured one by 4 percentage points in the median, but by 19 to 28 in copper, TiN and AuAl₂, and in an earlier test by 38 in VN."}, "notes": ["The spectrum is that of independent particles, without local fields or spin–orbit coupling. The free electrons' damping isn't calculated, but taken as 0.1 eV. The transitions between bands are smeared by 0.1 eV, and their lifetimes, which would smooth peaks and dips, are left out.", "A reflectance is a flat surface's at normal incidence, and the colour is that of its mirror reflection in daylight. They and ε are means over polarisations. The film is free-standing and has that mean ε, and the sunlight is AM1.5G. The sphere is far smaller than the wavelength, and a value for a range is a mean over photon energy.", "The lowest plasmon is taken as the first energy at which ε₁ rises through zero with an ε₂ under 2, or under 5 if that zero is sharp. The strongest peak of energy loss can lie far higher. Over 8 eV ε₁ often grazes zero, so the plasmon can be many eV wide, and another zero could have counted. Its energy hasn't been tested against measurement."], "structure": {"cell": {"a": 8.049, "b": 3.847, "c": 6.634}, "sites": [["Mg", "2e", 0.25, 0, 0.4057], ["Ir", "2e", 0.25, 0, 0.8031], ["Ga", "2a", 0, 0, 0], ["Ga", "2f", 0.25, 0.5, 0.0801], ["Ga", "4j", 0.0571, 0.5, 0.6814]], "relaxed_in": "r²SCAN", "starting_structure": "a guess, made by putting other elements into a known structure and scaling its cell"}, "values": {"unscreened_plasma_energy_of_free_electrons_eV": 4.1, "least_unscreened_plasma_energy_over_polarisations_eV": 3.51, "polarisation_of_plasmon_and_onset": "along b", "lowest_plasmon_eV": 15.18, "interband_onset_eV": null, "reflectance_percent": {"450 nm": 59, "550 nm": 60, "633 nm": 56, "650 nm": 55}, "permittivity_at_633_nm": {"ε1": 13, "ε2": 30}, "interband_ε2": {"0.5 eV": 30, "0.75 eV": 24, "1 eV": 16, "1.25 eV": 22, "1.5 eV": 26, "2 eV": 31, "3 eV": 24, "5 eV": 8.2}, "colour_CIELAB": {"L*": 81, "a*": -2, "b*": 0, "C*": 2}, "sunlight_absorbed_by_an_opaque_piece_percent": 43, "daylight_through_a_10_nm_film_percent": 13, "width_of_hyperbolic_range_eV": 0.0, "absorption_of_a_small_sphere_in_water_um2_per_um3": {"400 to 700 nm": 8.7, "700 to 1350 nm": 3.9}, "mean_interband_ε2_from_800_to_2500_nm": 23}, "ground_state": {"method": "r²SCAN", "program": "dft", "energy_above_hull_meV_per_atom": 36, "magnetic_order": "none"}, "notes_on_the_results": {"notes": ["The free electrons' plasma energy is 4.10 eV (3.8 along a, 4.9 along b and 3.5 along c). The plasmon is given for light polarised along b, where the crystal conducts best. That polarisation's ε₁ first rises through zero at 1.03 eV, but with an ε₂ of 12 that is too damped to count as a plasmon. The lowest zero that is sharp, or has little loss, is the plasmon at 15.18 eV.", "Up to 8 eV, the mean ε₂ of the transitions between bands has local peaks of 31 at 0.6 eV and 33 at 2.2 eV. For light polarised along b, the ε₂ of the transitions between bands is already over 1 at 0.3 eV, the lowest energy that is looked at, so no onset is given. A clear window, in which it stays under 1 just above the plasmon, is looked for only where the plasmon lies under 5 eV.", "At 633 nm, by axis, ε is 19 + 33i along a, 14 + 22i along b and 5.5 + 36i along c. Depending on the polarisation, it reflects 57% along a, 50% along b and 61% along c, a contrast of 11 points.", "Between 0.5 and 5 eV, a small sphere of it in water absorbs with its most prominent peak at 1.02 eV, where its cross-section for each volume is 4.7 μm² per μm³ and ε is −0.87 + 12i for the polarisation that absorbs most. By 5 eV that cross-section has risen further, to 61. The sphere's plasmon needs ε₁ near −3.5 and a small ε₂.", "From 2.28 eV to 2.85 eV, ε₁ is negative for one polarisation and positive for another, and that is the widest of several such stretches. But to count as hyperbolic it has to be larger in size than ε₂ in both, and no such range is 0.05 eV wide. Within that stretch it comes nearest at 2.56 eV, where ε is −2.7 + 30i along a, 5.1 + 25i along b and −0.54 + 26i along c."]}, "run_times": {"this_property": ["r²SCAN single point with independent-particle optics (12 atoms, 320 k-points, 160-point k-mesh for the optics, 151 bands, k·p interpolation between the k-points): 2.6 min on 4 vCPUs (Intel Xeon)."]}}